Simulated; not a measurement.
{"formula": "CaF2", "space_group": "Fm-3m", "property": "a dopant's or impurity's charge states, levels and formation energy", "of": {"defect": "P on Ca's site"}, "series": ["Guests on Ca's site in CaF2 (Fm-3m)", "P on Ca's site in different crystals"], "results": {"r²SCAN": {"method": {"name": "r²SCAN supercell at one k-point, searched from several starting structures in PBEsol, corrected for its size, and set against HSE06's band edges, with the energies of the states that are stable or nearly so from a larger supercell of 117 atoms", "program": "VASP 6.6.1 for the supercells and the alignment of the band edges, and our DFT code for the host's permittivities, gap in HSE06 and competing phases, with our own scripts for the search, the relaxations and the size correction", "known_error": "As it's run here, against 16 measured levels of s and p elements on a site (12 in Si or Ge), this method was 0.09 eV off on average, or 7% of the gap (34% at worst), where guessing mid-gap is 31% off. That passed our mark. It gave no value for 2 more. The tests of the method as it's run here weren't blind: the calculation, and our rules for which values count, were refined after results on those cases had been seen, though nothing was fitted to them. Formation energies were checked only for 8 interstitial 3d metals in Si, and were 0.43 eV (16%) from measured ones on average, and mostly too low.", "formation_energies": "They are VASP's, all lowered by 0.20 eV, which is our DFT code's difference from it on single points at a charge of +1, each with its own elements. That is because VASP's PAW files here are lighter. At a charge of +3 the shifted energy still lies about 0.27 eV above our DFT code's."}, "values": {"host_band_gap_in_HSE06_eV": 9.44, "stable_charges": null, "transition_levels": [{"charges": "+3/+1", "above_valence_band_eV": 3.81, "below_conduction_band_eV": 5.64}, {"charges": "+1/0", "above_valence_band_eV": 5.78, "below_conduction_band_eV": 3.66}, {"charges": "0/-1", "above_valence_band_eV": 6.32, "below_conduction_band_eV": 3.13}, {"charges": "-1/-2", "above_valence_band_eV": 6.74, "below_conduction_band_eV": 2.71}, {"charges": "-2/-3", "above_valence_band_eV": 7.71, "below_conduction_band_eV": 1.74}, {"charges": "-3/-4", "above_valence_band_eV": 7.72, "below_conduction_band_eV": 1.72}, {"charges": "-4/-5", "above_valence_band_eV": null, "below_conduction_band_eV": null}], "formation_energy_with_fermi_level_at_valence_band_top_eV": {"+3": -9.52, "+1": -1.9, "0": 3.88, "-1": 10.2, "-2": 16.93, "-3": 24.64, "-4": 32.36, "-5": null}, "formation_energy_with_fermi_level_in_mid_gap_eV": 2.82, "growth_for_these_energies": {"favours_the_defect": "most", "chemical_potentials_from_elements_at_0_K_eV": {"P": 0.0, "Ca": -5.93}, "in_equilibrium_with": ["elemental P", "solid Ca(PF₆)F (structure by analogy)"]}, "unpaired_electrons": {"+3": 0, "+1": 0, "0": 1, "-1": 0, "-2": 1, "-3": 0, "-4": 1, "-5": 0}, "capture_of_a_carrier": {"charge_before": 0, "captures": "hole", "zero_phonon_line_eV": 5.78, "relaxation_energy_eV": 2.76, "mean_phonon_energy_meV": null, "huang_rhys_factor": null, "classical_barrier_to_nonradiative_capture_eV": null, "emission_peak_if_radiative_eV": 3.02, "emission_width_at_300_K_eV": null}}, "bader_charges": {"method": "Bader's partition of r²SCAN's density in our DFT code, on VASP's structures and spins, in units of e. They are usually much smaller than formal charges.", "by_the_cell's_charge": {"+3": {"guest": 4.04, "atom_that_it_replaces": 1.69, "nearest_neighbours": [{"element": "F", "count": 6, "mean_charge": -0.83, "in_the_perfect_crystal": -0.85}]}, "+1": {"guest": 2.42, "atom_that_it_replaces": 1.69, "nearest_neighbours": [{"element": "F", "count": 3, "mean_charge": -0.84, "in_the_perfect_crystal": -0.85}]}, "0": {"guest": 1.6, "atom_that_it_replaces": 1.69, "nearest_neighbours": [{"element": "F", "count": 2, "mean_charge": -0.84, "in_the_perfect_crystal": -0.85}]}, "−1": {"guest": 0.69, "atom_that_it_replaces": 1.69, "nearest_neighbours": [{"element": "F", "count": 4, "mean_charge": -0.8, "in_the_perfect_crystal": -0.85}]}, "−2": {"guest": 0.07, "atom_that_it_replaces": 1.69, "nearest_neighbours": [{"element": "F", "count": 1, "mean_charge": -0.82, "in_the_perfect_crystal": -0.85}]}, "−3": {"guest": -0.69, "atom_that_it_replaces": 1.69, "nearest_neighbours": [{"element": "F", "count": 2, "mean_charge": -0.82, "in_the_perfect_crystal": -0.85}]}, "−4": {"guest": -1.35, "atom_that_it_replaces": 1.69, "nearest_neighbours": [{"element": "Ca", "count": 5, "mean_charge": 1.63, "in_the_perfect_crystal": 1.69}, {"element": "F", "count": 6, "mean_charge": -0.85, "in_the_perfect_crystal": -0.85}]}, "−5": {"guest": -2.02, "atom_that_it_replaces": 1.69, "nearest_neighbours": [{"element": "Ca", "count": 4, "mean_charge": 1.6, "in_the_perfect_crystal": 1.69}, {"element": "F", "count": 4, "mean_charge": -0.86, "in_the_perfect_crystal": -0.85}]}}}, "second_code": {"method": "Our DFT code repeated the stable states in r²SCAN as single points on VASP's structures and spins, with its own PAW files and its own energies of the elements. It then searched each for a lower electronic state, with the spin free and the atoms held. The structures, the band edges, any change in a larger supercell and any hydrogen-like estimate are taken from the first calculation, so those aren't checked.", "levels_above_valence_band": {"(+3/+1)": {"VASP_eV": 3.81, "dft_eV": 3.94, "difference_as_percent_of_the_gap": 1.4}, "(+1/0)": {"VASP_eV": 5.78, "dft_eV": 5.89, "difference_as_percent_of_the_gap": 1.2}, "(0/−1)": {"VASP_eV": 6.32, "dft_eV": 6.34, "difference_as_percent_of_the_gap": 0.2}, "(−1/−2)": {"VASP_eV": 6.74, "dft_eV": 6.68, "difference_as_percent_of_the_gap": -0.6}, "(−2/−3)": {"VASP_eV": 7.71, "dft_eV": 7.69, "difference_as_percent_of_the_gap": -0.2}, "(−3/−4)": {"VASP_eV": 7.72, "dft_eV": 7.68, "difference_as_percent_of_the_gap": -0.4}}, "formation_energy_from_the_elements_in_mid_gap": {"VASP_eV": 8.96, "dft_eV": 8.76, "difference_as_percent": -2.3}, "search_by_charge": {"+3": "It found no state more than 0.05 eV lower.", "+1": "It found no state more than 0.05 eV lower.", "0": "It found no state more than 0.05 eV lower.", "−1": "It found no state more than 0.05 eV lower.", "−2": "It found no state more than 0.05 eV lower.", "−3": "It found no state more than 0.05 eV lower.", "−4": "It found no state more than 0.05 eV lower.", "−5": "It found no state more than 0.05 eV lower."}}, "g0w0": {"method": "Our DFT code ran G₀W₀ from r²SCAN, without spin–orbit coupling, on the host's own cell, with a k-mesh of 4×4×4, and on the defect's closed shells, with the supercell's 60 sites and one k-point. A closed shell's quasiparticle gives the level with the atoms held, and our own code corrects that for the cell's size, taking its charge as a point. VASP's energy of the relaxation that follows is added where an electron leaves, and subtracted where one arrives. A level that takes several electrons at once is the mean of its steps. These levels weren't converged in the cell's size or checked against measurements, and a d or f level can depend strongly on the functional from which G₀W₀ starts.", "host's_gap_eV": 11.57, "levels": {"(+3/+1)": {"r²SCAN's_level_as_percent_of_HSE06's_gap": 40, "G₀W₀'s_level_above_its_valence_band_eV": 5.13, "as_percent_of_its_gap": 44, "steps": [{"from_charge": 3, "to_charge": 2, "G₀W₀'s_level_with_the_atoms_held_eV": 10.11, "r²SCAN's_relaxation_energy_eV": 3.04, "change_in_a_larger_supercell_eV": -0.39}, {"from_charge": 1, "to_charge": 2, "G₀W₀'s_level_with_the_atoms_held_eV": 1.48, "r²SCAN's_relaxation_energy_eV": 2.2, "change_in_a_larger_supercell_eV": -0.1}]}, "(+1/0)": {"r²SCAN's_level_as_percent_of_HSE06's_gap": 61, "G₀W₀'s_level_above_its_valence_band_eV": 7.58, "as_percent_of_its_gap": 65, "steps": [{"from_charge": 1, "to_charge": 0, "G₀W₀'s_level_with_the_atoms_held_eV": 11.34, "r²SCAN's_relaxation_energy_eV": 3.69, "change_in_a_larger_supercell_eV": -0.06}]}, "(0/−1)": {"r²SCAN's_level_as_percent_of_HSE06's_gap": 67, "G₀W₀'s_level_above_its_valence_band_eV": 7.71, "as_percent_of_its_gap": 67, "steps": [{"from_charge": -1, "to_charge": 0, "G₀W₀'s_level_with_the_atoms_held_eV": 5.99, "r²SCAN's_relaxation_energy_eV": 1.79, "change_in_a_larger_supercell_eV": -0.07}]}, "(−1/−2)": {"r²SCAN's_level_as_percent_of_HSE06's_gap": 71, "G₀W₀'s_level_above_its_valence_band_eV": 8.47, "as_percent_of_its_gap": 73, "steps": [{"from_charge": -1, "to_charge": -2, "G₀W₀'s_level_with_the_atoms_held_eV": 12.06, "r²SCAN's_relaxation_energy_eV": 3.61, "change_in_a_larger_supercell_eV": 0.02}]}, "(−2/−3)": {"r²SCAN's_level_as_percent_of_HSE06's_gap": 82, "G₀W₀'s_level_above_its_valence_band_eV": 9.28, "as_percent_of_its_gap": 80, "steps": [{"from_charge": -3, "to_charge": -2, "G₀W₀'s_level_with_the_atoms_held_eV": 7.5, "r²SCAN's_relaxation_energy_eV": 1.58, "change_in_a_larger_supercell_eV": 0.2}]}, "(−3/−4)": {"r²SCAN's_level_as_percent_of_HSE06's_gap": 82, "G₀W₀'s_level_above_its_valence_band_eV": 9.38, "as_percent_of_its_gap": 81, "steps": [{"from_charge": -3, "to_charge": -4, "G₀W₀'s_level_with_the_atoms_held_eV": 12.52, "r²SCAN's_relaxation_energy_eV": 3.12, "change_in_a_larger_supercell_eV": -0.02}]}}}}, "HSE06": {"method": {"name": "HSE06 supercell at one k-point, with the atoms relaxed from where r²SCAN left them after a search in PBEsol, and corrected for its size, with r²SCAN's changes of energy in a larger supercell of 117 atoms", "program": "Our DFT code, after the semilocal runs in VASP 6.6.1, with our own scripts for the search, the relaxations and the size correction", "known_error": "As it's run here, against 18 measured levels of s and p elements on a site (13 in Si or Ge), this method was 0.08 eV off on average, or 9% of the gap (36% at worst), and mostly too high, where guessing mid-gap is 32% off. That passed our mark. The tests of the method as it's run here weren't blind: the calculation, and our rules for which values count, were refined after results on those cases had been seen, though nothing was fitted to them."}, "values": {"host_band_gap_eV": 9.44, "stable_charges": null, "transition_levels": [{"charges": "+3/+1", "above_valence_band_eV": 4.12, "below_conduction_band_eV": 5.33}, {"charges": "+1/0", "above_valence_band_eV": 6.08, "below_conduction_band_eV": 3.37}, {"charges": "0/-1", "above_valence_band_eV": 6.42, "below_conduction_band_eV": 3.02}, {"charges": "-1/-2", "above_valence_band_eV": 6.83, "below_conduction_band_eV": 2.61}, {"charges": "-2/-4", "above_valence_band_eV": 7.91, "below_conduction_band_eV": 1.54}, {"charges": "-4/-5", "above_valence_band_eV": null, "below_conduction_band_eV": null}], "capture_of_a_carrier": {"charge_before": 0, "captures": "hole", "zero_phonon_line_eV": 6.08, "relaxation_energy_eV": 3.14, "mean_phonon_energy_meV": null, "huang_rhys_factor": null, "classical_barrier_to_nonradiative_capture_eV": null, "emission_peak_if_radiative_eV": 2.94, "emission_width_at_300_K_eV": null}}}, "DD-RSH-CAM": {"method": {"name": "DD-RSH-CAM supercell at one k-point, with the atoms relaxed from where r²SCAN left them after a search in PBEsol, and corrected for its size, with r²SCAN's changes of energy in a larger supercell of 117 atoms", "program": "Our DFT code, after the semilocal runs in VASP 6.6.1, with our own scripts for the search, the relaxations and the size correction", "known_error": "As it's run here, against 16 measured levels of s and p elements on a site (13 in Si or Ge), this method was 0.10 eV off on average, or 10% of the gap (42% at worst), and mostly too high, where guessing mid-gap is 31% off. That passed our mark. It gave no value for 2 more. The tests of the method as it's run here weren't blind: the calculation, and our rules for which values count, were refined after results on those cases had been seen, though nothing was fitted to them."}, "values": {"host_band_gap_eV": 13.34, "stable_charges": null, "transition_levels": [{"charges": "+3/+1", "above_valence_band_eV": 7.31, "below_conduction_band_eV": 6.03}, {"charges": "+1/0", "below_conduction_band_eV": 4.32}, {"charges": "0/-2", "above_valence_band_eV": 9.4, "below_conduction_band_eV": 3.95}, {"charges": "-2/-4", "above_valence_band_eV": 10.82, "below_conduction_band_eV": 2.53}, {"charges": "-4/-5", "above_valence_band_eV": null, "below_conduction_band_eV": null}]}}}, "formation_energy_from_the_elements_in_mid_gap": {"about": "The guest comes from its element at 0 K, and any atom that it replaces returns to its own, so no compound limits their chemical potentials. The Fermi level is in the middle of HSE06's gap, and each method has its own lowest charge there. The elements have r²SCAN's structures and magnetic orders in each method, but for weak moments and moves worth under 0.05 eV, and any change that r²SCAN found in a larger supercell is added in each. Unless it's noted otherwise, the r²SCAN and rev-vdW-DF2 values are VASP's, shifted by our DFT code's difference from it on single points in r²SCAN. The HSE06 value comes from the same code and supercells as its levels, with no dispersion forces. The rev-vdW-DF2 value comes from single points in VASP on r²SCAN's structures and spins, at each charge within 0.5 eV of the lowest in r²SCAN. HSE06's and rev-vdW-DF2's formation energies haven't been checked against measurements. The shift of VASP's values is 0.20 eV downwards.", "r²SCAN": {"program": "VASP, shifted towards our DFT code", "charge": 1, "energy_eV": 8.76}, "HSE06": {"program": "our DFT code", "charge": 1, "energy_eV": 8.24, "by_charge_with_fermi_level_at_valence_band_top_eV": {"+3": -4.72, "+1": 3.52, "0": 9.6, "−1": 16.02, "−2": 22.85, "−4": 38.67}}, "rev-vdW-DF2": {"program": "VASP, shifted towards our DFT code", "charge": 1, "energy_eV": 8.32}, "agreement": {"on_the_sign": "they agree", "spread_eV": 0.52, "spread_as_percent_of_the_mean_size": 6}}, "explaining_quantities": {"about": "These are for the first supercell, and the charges that came out stable, except those whose energy is only an estimate. Each functional relaxes from the last one's structure, and stops once it's predicted to gain under 8 meV more (16 in r²SCAN, after its first step), so distances may be a few hundredths of an Å off its own minimum, or still the last one's. One k-point can split bonds that should be equal, by as much as 6% for a soft centre in a narrow gap, and so a splitting of that size doesn't show a real distortion. A guest's move off its site may be false too. Orbitals are Kohn–Sham ones at the supercell's one k-point, which misses the band edges, and count from that functional's own valence-band top with no correction for the cell's charge, so they aren't transition levels. The nearest atoms needn't all be bonded.", "host_band_edges_on_r²SCAN's_structure_with_the_mean_potentials_aligned": {"r²SCAN": {"valence_band_top_eV": 0.0, "conduction_band_bottom_eV": 8.04}, "HSE06": {"valence_band_top_eV": -1.04, "conduction_band_bottom_eV": 8.41}}, "host_static_permittivity_in_r²SCAN_principal_values": [7.2, 7.2, 7.2], "r²SCAN": {"moments_and_shares": "within VASP's atomic spheres", "nearest_atoms_of_the_replaced_atom_Å": {"F": [2.35, 2.35, 2.35, 2.35, 2.35, 2.35, 2.35, 2.35]}, "by_charge": {"+3": {"is_settled": false, "nearest_atoms_Å": {"F": [1.59, 1.59, 1.61, 1.61, 1.66, 1.66, 3.15, 3.15]}, "guest_off_its_site_Å": 0.59, "largest_move_of_a_host_atom_Å": 1.15, "the_cell's_moment_μB": 0, "highest_filled_orbital": {"eV": 0.13, "percent_on_the_guest": 0}, "lowest_empty_orbital": {"eV": 7.69, "percent_on_the_guest": 33}}, "+1": {"is_settled": false, "nearest_atoms_Å": {"F": [1.64, 1.65, 1.66, 2.44, 2.45, 2.47, 2.74, 3.05]}, "guest_off_its_site_Å": 0.02, "largest_move_of_a_host_atom_Å": 0.86, "the_cell's_moment_μB": 0, "highest_filled_orbital": {"eV": 1.6, "percent_on_the_guest": 37}, "lowest_empty_orbital": {"eV": 7.97, "percent_on_the_guest": 49}}, "0": {"is_settled": false, "nearest_atoms_Å": {"F": [1.71, 1.72, 2.46, 2.5, 2.67, 2.69, 2.78, 2.79]}, "guest_off_its_site_Å": 0.19, "largest_move_of_a_host_atom_Å": 0.67, "the_cell's_moment_μB": 1, "moment_on_the_guest_μB": 0.44, "highest_filled_orbital": {"eV": 3.9, "percent_on_the_guest": 67}, "lowest_empty_orbital": {"eV": 6.33, "percent_on_the_guest": 72}}, "-1": {"is_settled": false, "nearest_atoms_Å": {"F": [2.03, 2.04, 2.06, 2.07], "Ca": [3.16, 3.17, 3.18, 3.19]}, "guest_off_its_site_Å": 1.14, "largest_move_of_a_host_atom_Å": 0.26, "the_cell's_moment_μB": 0, "highest_filled_orbital": {"eV": 4.75, "percent_on_the_guest": 72}, "lowest_empty_orbital": {"eV": 7.72, "percent_on_the_guest": 56}}, "-2": {"is_settled": false, "nearest_atoms_Å": {"F": [1.8, 2.41, 2.8, 2.82, 3.11], "Ca": [3.02, 3.03, 3.09]}, "guest_off_its_site_Å": 1.06, "largest_move_of_a_host_atom_Å": 1.87, "the_cell's_moment_μB": 1, "moment_on_the_guest_μB": 0.37, "highest_filled_orbital": {"eV": 4.72, "percent_on_the_guest": 71}, "lowest_empty_orbital": {"eV": 6.06, "percent_on_the_guest": 68}}, "-3": {"is_settled": false, "nearest_atoms_Å": {"F": [2.15, 2.17, 3.29, 3.37], "Ca": [2.97, 2.97, 3.02, 3.03]}, "guest_off_its_site_Å": 1.29, "largest_move_of_a_host_atom_Å": 1.66, "the_cell's_moment_μB": 0, "highest_filled_orbital": {"eV": 4.89, "percent_on_the_guest": 75}, "lowest_empty_orbital": {"eV": 7.27, "percent_on_the_guest": 55}}, "-4": {"is_settled": false, "nearest_atoms_Å": {"Ca": [2.65, 3.12, 3.16, 3.16, 3.2], "F": [3.12, 3.12, 3.13, 3.13, 3.14, 3.17]}, "guest_off_its_site_Å": 1.35, "largest_move_of_a_host_atom_Å": 1.84, "the_cell's_moment_μB": 1, "moment_on_the_guest_μB": 0.38, "highest_filled_orbital": {"eV": 4.82, "percent_on_the_guest": 71}, "lowest_empty_orbital": {"eV": 6.1, "percent_on_the_guest": 69}}, "-5": {"is_settled": false, "nearest_atoms_Å": {"Ca": [2.82, 2.89, 2.91, 3.04], "F": [3.27, 3.29, 3.31, 3.32, 3.51, 3.52]}, "guest_off_its_site_Å": 1.32, "largest_move_of_a_host_atom_Å": 1.72, "the_cell's_moment_μB": 0, "highest_filled_orbital": {"eV": 5.44, "percent_on_the_guest": 71}, "lowest_empty_orbital": {"eV": 8.56, "percent_on_the_guest": 4}}}}, "HSE06": {"moments_and_shares": "Hirshfeld's and Voronoi's, in our DFT code", "nearest_atoms_of_the_replaced_atom_Å": {"F": [2.35, 2.35, 2.35, 2.35, 2.35, 2.35, 2.35, 2.35]}, "by_charge": {"+3": {"is_settled": false, "nearest_atoms_Å": {"F": [1.59, 1.59, 1.6, 1.6, 1.65, 1.65, 3.18, 3.18]}, "guest_off_its_site_Å": 0.59, "largest_move_of_a_host_atom_Å": 1.16, "the_cell's_moment_μB": 0, "highest_filled_orbital": {"eV": 0.1, "percent_on_the_guest": 0}, "lowest_empty_orbital": {"eV": 9.38, "percent_on_the_guest": 9}}, "+1": {"is_settled": false, "nearest_atoms_Å": {"F": [1.63, 1.63, 1.64, 2.47, 2.48, 2.49, 2.77, 3.08]}, "guest_off_its_site_Å": 0.02, "largest_move_of_a_host_atom_Å": 0.87, "the_cell's_moment_μB": 0, "highest_filled_orbital": {"eV": 1.91, "percent_on_the_guest": 44}, "lowest_empty_orbital": {"eV": 9.54, "percent_on_the_guest": 33}}, "0": {"is_settled": false, "nearest_atoms_Å": {"F": [1.69, 1.7, 2.49, 2.52, 2.68, 2.71, 2.79, 2.8]}, "guest_off_its_site_Å": 0.18, "largest_move_of_a_host_atom_Å": 0.69, "the_cell's_moment_μB": 1, "moment_on_the_guest_μB": 0.71, "highest_filled_orbital": {"eV": 4.41, "percent_on_the_guest": 66}, "lowest_empty_orbital": {"eV": 7.65, "percent_on_the_guest": 65}}, "-1": {"is_settled": false, "nearest_atoms_Å": {"F": [2.02, 2.03, 2.05, 2.06], "Ca": [3.15, 3.16, 3.17, 3.18]}, "guest_off_its_site_Å": 1.17, "largest_move_of_a_host_atom_Å": 0.27, "the_cell's_moment_μB": 0, "highest_filled_orbital": {"eV": 5.15, "percent_on_the_guest": 70}, "lowest_empty_orbital": {"eV": 9.24, "percent_on_the_guest": 44}}, "-2": {"is_settled": false, "nearest_atoms_Å": {"F": [1.78, 2.42, 2.81, 2.82, 3.13], "Ca": [3.02, 3.03, 3.09]}, "guest_off_its_site_Å": 1.07, "largest_move_of_a_host_atom_Å": 1.85, "the_cell's_moment_μB": 1, "moment_on_the_guest_μB": 0.71, "highest_filled_orbital": {"eV": 5.29, "percent_on_the_guest": 69}, "lowest_empty_orbital": {"eV": 7.38, "percent_on_the_guest": 64}}, "-4": {"is_settled": false, "nearest_atoms_Å": {"Ca": [2.61, 3.1, 3.13, 3.14, 3.17], "F": [3.07, 3.08, 3.13, 3.14, 3.14, 3.14]}, "guest_off_its_site_Å": 1.39, "largest_move_of_a_host_atom_Å": 1.79, "the_cell's_moment_μB": 1, "moment_on_the_guest_μB": 0.74, "highest_filled_orbital": {"eV": 5.46, "percent_on_the_guest": 68}, "lowest_empty_orbital": {"eV": 7.47, "percent_on_the_guest": 67}}, "-5": {"is_settled": false, "nearest_atoms_Å": {"Ca": [2.77, 2.86, 2.89, 3.05], "F": [3.24, 3.25, 3.26, 3.26]}, "guest_off_its_site_Å": 1.31, "largest_move_of_a_host_atom_Å": 1.68, "the_cell's_moment_μB": 0, "highest_filled_orbital": {"eV": 6.09, "percent_on_the_guest": 68}, "lowest_empty_orbital": {"eV": 9.97, "percent_on_the_guest": 7}}}}, "DD-RSH-CAM": {"moments_and_shares": "Hirshfeld's and Voronoi's, in our DFT code", "nearest_atoms_of_the_replaced_atom_Å": {"F": [2.35, 2.35, 2.35, 2.35, 2.35, 2.35, 2.35, 2.35]}, "by_charge": {"+3": {"is_settled": false, "nearest_atoms_Å": {"F": [1.55, 1.55, 1.57, 1.57, 1.61, 1.61, 3.23, 3.23]}, "guest_off_its_site_Å": 0.61, "largest_move_of_a_host_atom_Å": 1.21, "the_cell's_moment_μB": 0, "highest_filled_orbital": {"eV": 0.1, "percent_on_the_guest": 0}, "lowest_empty_orbital": {"eV": 13.51, "percent_on_the_guest": 2}}, "+1": {"is_settled": false, "nearest_atoms_Å": {"F": [1.58, 1.58, 1.59, 2.52, 2.54, 2.56, 2.84, 3.05]}, "guest_off_its_site_Å": 0.02, "largest_move_of_a_host_atom_Å": 0.89, "the_cell's_moment_μB": 0, "highest_filled_orbital": {"eV": 2.81, "percent_on_the_guest": 54}, "lowest_empty_orbital": {"eV": 13.67, "percent_on_the_guest": 17}}, "0": {"is_settled": false, "nearest_atoms_Å": {"F": [1.63, 1.64, 2.58, 2.61, 2.68, 2.71, 2.86, 2.87]}, "guest_off_its_site_Å": 0.21, "largest_move_of_a_host_atom_Å": 0.74, "the_cell's_moment_μB": 1, "moment_on_the_guest_μB": 0.72, "highest_filled_orbital": {"eV": 5.42, "percent_on_the_guest": 69}, "lowest_empty_orbital": {"eV": 11.82, "percent_on_the_guest": 63}}, "-2": {"is_settled": false, "nearest_atoms_Å": {"F": [1.71, 2.53, 2.82, 2.85, 3.19], "Ca": [3.04, 3.05, 3.12]}, "guest_off_its_site_Å": 1.07, "largest_move_of_a_host_atom_Å": 1.82, "the_cell's_moment_μB": 1, "moment_on_the_guest_μB": 0.72, "highest_filled_orbital": {"eV": 6.75, "percent_on_the_guest": 71}, "lowest_empty_orbital": {"eV": 11.45, "percent_on_the_guest": 62}}, "-4": {"is_settled": false, "nearest_atoms_Å": {"Ca": [2.66, 3.14, 3.16, 3.19, 3.21], "F": [3.07, 3.08, 3.18, 3.19, 3.19, 3.2]}, "guest_off_its_site_Å": 1.34, "largest_move_of_a_host_atom_Å": 1.75, "the_cell's_moment_μB": 1, "moment_on_the_guest_μB": 0.76, "highest_filled_orbital": {"eV": 7.21, "percent_on_the_guest": 70}, "lowest_empty_orbital": {"eV": 11.69, "percent_on_the_guest": 65}}, "-5": {"is_settled": false, "nearest_atoms_Å": {"Ca": [2.79, 2.9, 2.91, 3.09], "F": [3.24, 3.24, 3.24, 3.25]}, "guest_off_its_site_Å": 1.29, "largest_move_of_a_host_atom_Å": 1.66, "the_cell's_moment_μB": 0, "highest_filled_orbital": {"eV": 7.82, "percent_on_the_guest": 70}, "lowest_empty_orbital": {"eV": 13.93, "percent_on_the_guest": 7}}}}}, "structure": {"host": {"relaxed_in": "r²SCAN", "relaxed_by": "our DFT code", "cell": {"a": 5.438}, "sites": [["Ca", "4a", 0, 0, 0], ["F", "8c", 0.25, 0.25, 0.25]], "starting_structure": "a measured one from the Crystallography Open Database"}, "defect_in_r²SCAN": {"supercell_vectors_Å": [[-2.719, 5.438, 8.157], [8.157, 5.438, 2.719], [-8.157, 5.438, -2.719]], "the_16_nearest_atoms_from_the_guest_by_charge_Å": {"+3, not settled": [["F", 0.82, 1.1, 0.81], ["F", -0.83, 1.09, -0.81], ["F", -1.12, -0.16, 1.15], ["F", 1.12, -0.15, -1.14], ["F", -0.84, -1.18, -0.81], ["F", 0.85, -1.17, 0.82], ["F", 1.51, 2.29, -1.56], ["F", -1.51, 2.28, 1.56], ["Ca", 0.04, -2.3, 2.79], ["Ca", -0.04, -2.3, -2.8], ["Ca", 2.89, -2.32, 0.02], ["Ca", -2.89, -2.32, -0.03], ["F", 1.33, -3.26, -1.31], ["F", -1.34, -3.26, 1.3], ["Ca", -2.77, 0.71, 2.7], ["Ca", 2.76, 0.71, -2.71]], "+1, not settled": [["F", 1.06, -0.59, -1.11], ["F", 1.09, 1.07, 0.62], ["F", -0.66, 1.09, -1.07], ["F", 1.46, -1.42, 1.35], ["F", -1.38, 1.43, 1.44], ["F", -1.43, -1.43, -1.42], ["F", -1.62, -1.58, 1.54], ["F", 1.72, 1.82, -1.75], ["Ca", -0.02, -2.7, 2.66], ["Ca", -2.75, -0.02, 2.69], ["Ca", -2.71, 2.75, 0.11], ["Ca", 2.75, -0.08, 2.76], ["Ca", -2.73, -0.09, -2.79], ["Ca", -2.78, -2.75, 0.02], ["Ca", -0.14, -2.77, -2.75], ["Ca", 2.77, 0.14, -2.78]], "0, not settled": [["F", 0.9, -0.89, -1.15], ["F", -0.93, 0.88, -1.15], ["F", 1.4, -1.37, 1.49], ["F", -1.41, 1.39, 1.53], ["F", 1.57, 1.65, -1.39], ["F", -1.61, -1.66, -1.37], ["F", -1.58, -1.53, 1.7], ["F", 1.51, 1.56, 1.75], ["Ca", 2.72, 0.09, -2.58], ["Ca", -2.75, -0.1, -2.57], ["Ca", 0.06, 2.78, -2.59], ["Ca", -0.09, -2.78, -2.6], ["Ca", 2.71, 2.75, 0.22], ["Ca", -0.01, -2.67, 2.85], ["Ca", -2.76, 2.76, 0.29], ["Ca", -2.78, -2.76, 0.21]], "-1, not settled": [["F", -0.21, 1.43, -1.43], ["F", -0.2, 1.44, 1.43], ["F", -0.21, -1.45, -1.45], ["F", -0.21, -1.46, 1.45], ["Ca", -1.59, -0.01, 2.73], ["Ca", -1.63, -0.01, -2.72], ["Ca", -1.62, 2.74, 0.0], ["Ca", -1.61, -2.75, 0.0], ["F", 2.64, 1.49, 1.52], ["F", 2.65, 1.48, -1.52], ["F", 2.64, -1.5, 1.52], ["F", 2.65, -1.49, -1.52], ["F", -2.95, 1.38, 1.4], ["F", -2.96, 1.39, -1.37], ["F", -2.95, -1.39, 1.39], ["F", -2.96, -1.4, -1.37]], "-2, not settled": [["F", 1.71, -0.4, 0.43], ["F", -2.09, 0.87, -0.84], ["F", 1.07, -2.37, -1.05], ["F", 1.04, 1.07, 2.39], ["Ca", -0.59, 2.11, -2.08], ["Ca", 2.15, -0.64, -2.04], ["Ca", 2.17, 2.08, 0.72], ["F", -2.1, -2.12, -0.89], ["F", -2.1, 0.91, 2.17], ["F", 0.94, -2.14, 2.23], ["F", 0.82, 3.34, -0.7], ["F", 0.79, 0.78, -3.41], ["F", -2.07, -2.09, 2.16], ["F", 3.52, 0.84, -0.78], ["Ca", -3.31, -0.61, -2.05], ["Ca", -3.29, 2.1, 0.65]], "-3, not settled": [["F", -0.18, 1.46, -1.57], ["F", -0.2, -1.53, 1.53], ["Ca", -1.48, 2.57, 0.05], ["Ca", -1.48, 0.06, 2.58], ["Ca", -1.43, -2.65, -0.13], ["Ca", -1.45, -0.12, -2.66], ["F", -0.85, -2.23, -2.26], ["F", -1.04, 2.26, 2.28], ["F", 2.77, 1.46, 1.5], ["F", 2.75, 1.43, -1.56], ["F", -2.9, 1.31, -1.41], ["F", -2.89, -1.42, 1.33], ["F", 2.77, -1.54, 1.47], ["F", 2.76, -1.59, -1.58], ["F", -3.08, 1.28, 1.3], ["F", -3.04, -1.41, -1.38]], "-4, not settled": [["Ca", -1.85, -0.03, 1.9], ["Ca", -1.71, 2.49, -0.79], ["F", 2.63, 1.55, 0.66], ["F", 2.61, -1.58, 0.64], ["F", -0.6, -1.65, -2.59], ["F", -0.62, 1.62, -2.61], ["F", -1.49, 2.3, 1.53], ["Ca", 0.82, 2.5, 1.74], ["Ca", -1.7, -2.54, -0.8], ["F", -1.48, -2.35, 1.52], ["Ca", 0.83, -2.55, 1.74], ["F", -3.36, 1.26, 0.38], ["F", -3.36, -1.31, 0.38], ["F", -0.31, 1.27, 3.4], ["F", -0.31, -1.32, 3.4], ["F", 2.43, 1.46, -2.39]], "-5, not settled": [["Ca", -1.51, -0.01, 2.38], ["Ca", -1.46, 2.49, -0.17], ["Ca", -1.45, -2.51, -0.16], ["Ca", -1.41, -0.01, -2.69], ["F", -0.83, -2.13, -2.34], ["F", -0.86, 2.12, -2.36], ["F", -1.09, -2.29, 2.13], ["F", -1.11, 2.27, 2.14], ["F", 2.87, 1.51, 1.33], ["F", 2.86, -1.55, 1.34], ["F", -3.13, 1.3, 1.12], ["F", -3.12, -1.33, 1.12], ["F", 2.8, 1.53, -1.77], ["F", 2.8, -1.57, -1.77], ["F", -3.08, 1.3, -1.53], ["F", -3.07, -1.34, -1.52]]}}}, "notes": {"on all the methods": ["Charges from +3 to −5 were calculated, in a supercell of 60 atoms whose images lie 10.2 Å apart. There, at one mean-value k-point, away from Γ, VASP relaxed 143 defect structures with PBEsol, and then, with r²SCAN, the best at each charge that the defect held. A relaxation stops, often at its first step in the second functional, once it is predicted to gain under 4 meV more in the first or 8 meV in the second (16 after its first step), and that gain is counted. One that runs out of steps may have up to 50 meV left. The size correction (after Kumagai and Oba) uses a static permittivity of 7.2. Of the structures in PBEsol, 80 began from random distortions, at charges of +3, +1, 0, −1, −2, −3, −4 and −5, and eight of these came to no usable end. Where PBEsol left other forms near the best there, the lowest few were relaxed in r²SCAN too. Last, 16 in PBEsol began from the best structure of a nearby charge, which led to a lower state at a charge of +1 and 0. That stage, with its finds carried to nearby charges, lowered the first supercell's own state by 0.20 eV at +3, 0.27 eV at +1, 0.15 eV at 0 and 0.40 eV at −2. Since the first supercell's size can decide between close structures, seven more of them, at charges of +3, −3, −4 and −5, were relaxed in r²SCAN in a larger one too. No clearly lower state came of that.", "Only the nearest neighbours are listed, so longer bonds may be left out.", "Every value leaves out spin–orbit coupling, which in r²SCAN hardly changes the host's gap.", "The host was relaxed with its symmetry kept. On a coarser k-mesh that both codes took, VASP's gap with the supercell's PAW files differs from our DFT code's in HSE06 by −0.006 eV (−0.1%), and in DD-RSH-CAM by −0.030 eV (−0.2%).", "DD-RSH-CAM's share of exact exchange comes from the electronic permittivity in r²SCAN, and wasn't made self-consistent. Fitted to the screening in the random-phase approximation on r²SCAN's bands, its inverse range is 1.51 Å⁻¹.", "The search can still miss a lower structure. In 91 settled defects of a random sample, twelve further random starting structures at each charge that they held lowered the least energy at some Fermi level by over 0.1 eV in 11, in r²SCAN's first supercell. The median of those falls was 0.4 eV (17% of the gap), and the largest 1.9 eV. Counting unstable charges too, 27 of 424 states fell by over 0.1 eV. This record's values include no such further random structures.", "At a charge of +3, +1, 0 and −2, the search's last stage replaced its earlier state, for a gain of under 0.5 eV. That earlier state could still be the lower in a larger supercell or a hybrid.", "To scale any error here, 0.1 eV is 1.1% of this crystal's gap in HSE06. The tests and other runs of ours that the methods' notes cite mostly used earlier builds of the programs."], "on r²SCAN": ["Aligned by the mean electrostatic potential, HSE06's valence-band top lies 1.04 eV below r²SCAN's, and its conduction-band bottom 0.37 eV above r²SCAN's, whose gap is 8.04 eV with the supercell's settings. Unless it is said below, a deep level stays put while those edges move, so its depth changes by that edge's shift.", "With r²SCAN, VASP also relaxed the states that are stable or nearly so in a larger supercell, of 117 atoms whose images lie 12.8 Å apart, and corrected them likewise. That changed their energies by +0.61 eV at +3, +0.22 eV at +2, +0.12 eV at +1, +0.06 eV at 0, −0.02 eV at −1, 0.00 eV at −2, +0.21 eV at −3, +0.19 eV at −4 and +0.32 eV at −5. The results include those changes, while the structures and the relaxation that follows a capture are the first cell's. Any other charge takes the change of the nearest one that was repeated. Counting from the valence-band top, the first cell alone gave (+3/+1) at 4.05 eV; (+1/0) at 5.84 eV; (0/−1) at 6.39 eV; (−1/−2) at 6.71 eV; (−2/−3) at 7.50 eV; (−3/−4) at 7.74 eV; (−4/−5) at 8.84 eV. Not all of that is settled. A still larger cell might move (+3/+1), (−2/−3), (−4/−5) and the formation energy by up to as much again, either way.", "The level (+3/+1) takes more than one electron at once (negative U), and there the charge +2 lies 1.10 eV higher.", "At a charge of +3, it has 6 F at 1.59 to 1.66 Å, where Ca had 8 F at 2.35 Å (of which 2 F are now 3.15 Å away), and lies 0.6 Å off the site, and 2 F atoms have moved 1.1 Å towards the defect's site. At a charge of +1, it has 6 F at 1.64 to 2.47 Å, where Ca had 8 F at 2.35 Å (of which 2 F are now 2.74 to 3.05 Å away), and 4 F atoms have moved 0.7 to 0.9 Å off their sites. At a charge of 0, with one unpaired electron and 74% of the atoms' spin on one P, it has 4 F at 1.71 to 2.50 Å, where Ca had 8 F at 2.35 Å (of which 4 F are now 2.67 to 2.79 Å away). At a charge of −1, it has 4 F at 2.03 to 2.07 Å, where Ca had 8 F at 2.35 Å (of which 4 F are now 3.40 Å away), and lies 1.1 Å off the site. At a charge of −2, with one unpaired electron and 77% of the atoms' spin on one P, it has 2 F at 1.80 to 2.41 Å, where Ca had 8 F at 2.35 Å (of which 6 F are now 2.80 to 3.65 Å away), and lies 1.1 Å off the site, and one F atom has moved 1.9 Å off its site.", "At a charge of 0 the defect can capture a hole from the valence-band top, which frees 5.78 eV. The atoms then move, by 6.9 amu^½ Å in mass-weighted distance, and give 2.76 eV to phonons, so the emission peaks at 3.02 eV. Of that relaxation, 0.73 eV is the correction for the cell's size, mostly for the ions' polarisation beyond it. The motion and its forces are only those within the cell. Any error in HSE06's gap passes into these energies. So this capture's relaxation may include a step from one well to another, which one pair of parabolas doesn't describe, and no phonon energy, Huang–Rhys factor, barrier or width is given. The hole is taken from its band's edge, though by this method it first traps itself in this crystal, by 1.76 eV, which would lower the zero-phonon line by as much. In our tests of an earlier version of this method in GaN, emission peaks were 0.15 to 0.9 eV too low, or 4 to 26% of its gap.", "At a charge of −5 at least one starting structure didn't settle, or moved atoms too far out for this cell, and is left out. At a charge of −5 the search's last stage found a form 0.3 eV lower in PBEsol. It isn't counted, since it moved atoms too far out for this cell, may have distorted the crystal as a whole, or didn't settle in r²SCAN, so such a state isn't ruled out, and the energy and levels at that charge may be off by as much. At a charge of −5 the correction for the cell's size is 5.9 eV. It takes the charge as a point, and hasn't been tested here at so high a charge, so what rests on that state is less sure than usual.", "At a charge of −5 a lower form was found that couldn't be counted, so its energy and levels aren't settled.", "These numbers aren't settled, and are only for information. The charges that came out stable are +3, +1, 0, −1, −2, −3, −4 and −5. With the Fermi level at the valence-band top, the formation energy came out at 41.32 eV at a charge of −5. Counted from the valence-band top, the runs put the level (−4/−5) at 8.96 eV.", "With the Fermi level at the valence-band top, the formation energy is −4.61 eV at a charge of +2. By these runs that charge is never stable.", "F₂ is taken as no richer than at 1000 K and 1 bar, and all else is at 0 K. With the Fermi level less than 3.17 eV above the valence-band top, or less than 1.35 eV below the conduction-band bottom, its energy is below zero, so it would form until it had pushed the Fermi level back.", "The size correction reaches 5.9 eV in the first supercell, so the energy at a charge of +3, −3, −4 and −5 is less sure. The charge −3 is stable by only 0.01 eV, which is within this method's error, so it may not be stable at all. Its structure at a charge of −3, −4 and −5 isn't described here, and may differ by bonds that are broken or made. HSE06 often makes so wide a gap too narrow, by a few tenths of an eV or, in the widest, by over 2 eV, so levels may lie further from one edge or both than is given, and one just inside the true gap may be missed. The edges' error also passes into the formation energies of charged states, and of those with a shallow or localised carrier.", "The chemical potentials rest on energies at 0 K in r²SCAN, by our DFT code, of the elements, the host and any competing phases, each relaxed within its symmetry and searched for lower magnetic states in small cells. Those phases were picked from lists of known and predicted crystals by earlier calculations and learned potentials' estimates, so one may have been missed. Unmeasured cells that seem to be only the host with a little of the guest weren't counted.", "The potentials depend on a compound of which our lists have no measured structure. If it isn't really so stable, the defect would usually cost less."], "on HSE06": ["Our DFT code then relaxed the perfect cell and nine of the defect's structures in HSE06, on the same lattice. The perfect cell's atoms hardly moved. The valence-band top is the perfect cell's highest level, moved by HSE06's step from its k-point to the true top, and the gap of 9.4 eV is HSE06's by our DFT code.", "The study in r²SCAN has these doubts. At a charge of −5 a lower form was found that couldn't be counted, so its energy and levels aren't settled. The hybrid started only from its structures, so a level beside a charge of −5 isn't settled here either.", "At each structure's end our DFT code searched for a lower electronic state, with the net spin free. The atoms were held in that search, so it can miss a state that is lower only once they have moved. For the states that count it found none more than 0.03 eV lower.", "With r²SCAN, VASP also relaxed the states that are stable or nearly so in a larger supercell, of 117 atoms whose images lie 12.8 Å apart, and corrected them likewise. That changed their energies by +0.61 eV at +3, +0.22 eV at +2, +0.12 eV at +1, +0.06 eV at 0, −0.02 eV at −1, 0.00 eV at −2, +0.21 eV at −3, +0.19 eV at −4 and +0.32 eV at −5. HSE06 wasn't run in that cell, and its energies at those charges are given the same changes. A still larger cell might move a level by up to as much again, either way. Any other charge takes the change of the nearest one that was repeated.", "As the Fermi level rises through the gap, the defect's charge seems to go from +3 to +1, then 0, then −1, then −2, then −4, then −5. (+3/+1) lies 4.12 eV above the valence-band top and 5.33 eV below the conduction-band bottom. It takes more than one electron at once (negative U), and there the charge +2 lies 1.30 eV higher. (+1/0) lies 6.08 eV above the valence-band top and 3.37 eV below the conduction-band bottom. (0/−1) lies 6.42 eV above the valence-band top and 3.02 eV below the conduction-band bottom. (−1/−2) lies 6.83 eV above the valence-band top and 2.61 eV below the conduction-band bottom. (−2/−4) lies 7.91 eV above the valence-band top and 1.54 eV below the conduction-band bottom. It takes more than one electron at once, but there the charge −3 lies 0.01 eV higher, so near that a negative U isn't shown. (−4/−5) isn't settled, and came out 8.89 eV above the valence-band top and 0.55 eV below the conduction-band bottom.", "Counting from the valence-band top, the study from r²SCAN's energies, in the same gap, has (+3/+1) at 3.81 eV; (+1/0) at 5.78 eV; (0/−1) at 6.32 eV; (−1/−2) at 6.74 eV; (−2/−3) at 7.71 eV; (−3/−4) at 7.72 eV; (−4/−5) at 8.96 eV. Not all of that study's levels are settled.", "At a charge of +3, it has 6 F at 1.59 to 1.65 Å, where Ca had 8 F at 2.35 Å (of which 2 F are now 3.18 Å away), and lies 0.6 Å off the site, and 2 F atoms have moved 1.2 Å towards the defect's site. At a charge of +1, it has 6 F at 1.63 to 2.49 Å, where Ca had 8 F at 2.35 Å (of which 2 F are now 2.77 to 3.08 Å away), and 4 F atoms have moved 0.7 to 0.9 Å off their sites. At a charge of 0, with one unpaired electron and 71% of the atoms' spin on one P, it has 4 F at 1.69 to 2.52 Å, where Ca had 8 F at 2.35 Å (of which 4 F are now 2.68 to 2.80 Å away). At a charge of −1, it has 4 F at 2.02 to 2.06 Å, where Ca had 8 F at 2.35 Å (of which 4 F are now 3.43 Å away), and lies 1.2 Å off the site. At a charge of −2, with one unpaired electron and 71% of the atoms' spin on one P, it has 2 F at 1.78 to 2.42 Å, where Ca had 8 F at 2.35 Å (of which 6 F are now 2.81 to 3.67 Å away), and lies 1.1 Å off the site, and one F atom has moved 1.8 Å off its site.", "At a charge of −3 it can rearrange, but the best such structure that was found misses being stable by 0.01 eV where it comes nearest: it has 2 F at 2.14 Å, where Ca had 8 F at 2.35 Å (of which 6 F are now 3.26 to 3.56 Å away), and lies 1.3 Å off the site, and 2 F atoms have moved 1.4 to 1.6 Å away from the defect's site.", "The defect's own relaxation in HSE06 gained 0.03 eV at +3, 0.04 eV at +2, 0.03 eV at +1, 0.05 eV at 0, 0.02 eV at −1, 0.04 eV at −2, 0.03 eV at −3, 0.02 eV at −4 and 0.04 eV at −5.", "At a charge of 0 the defect can capture a hole from the valence-band top, which frees 6.08 eV. The atoms then move, by 7.1 amu^½ Å in mass-weighted distance, and give 3.14 eV to phonons, so the emission peaks at 2.94 eV. Of that relaxation, 0.76 eV is the correction for the cell's size, mostly for the ions' polarisation beyond it. The motion and its forces are only those within the cell. Any error in HSE06's gap passes into these energies. So this capture's relaxation may include a step from one well to another, which one pair of parabolas doesn't describe, and no phonon energy, Huang–Rhys factor, barrier or width is given. This hybrid's light, as it's calculated here, wasn't checked against measurement.", "At a charge of −5 at least one starting structure didn't settle, or moved atoms too far out for this cell, and is left out. At a charge of −5 the search's last stage found a form 0.3 eV lower in PBEsol. It isn't counted, since it moved atoms too far out for this cell, may have distorted the crystal as a whole, or didn't settle in r²SCAN, so such a state isn't ruled out, and the energy and levels at that charge may be off by as much. At a charge of −5 the correction for the cell's size is 6.3 eV. It takes the charge as a point, and hasn't been tested here at so high a charge, so what rests on that state is less sure than usual.", "HSE06 often makes so wide a gap too narrow, by a few tenths of an eV or, in the widest, by over 2 eV, so levels may lie further from one edge or both than is given, and one just inside the true gap may be missed."], "on DD-RSH-CAM": ["Our DFT code then relaxed the perfect cell and nine of the defect's structures in DD-RSH-CAM, on the same lattice. The perfect cell's atoms hardly moved. The valence-band top is the perfect cell's highest level, moved by DD-RSH-CAM's step from its k-point to the true top, and the gap of 13.3 eV is DD-RSH-CAM's by our DFT code. DD-RSH-CAM's share of exact exchange falls from 100% at short range to 46% at long range, which is the inverse of the crystal's electronic permittivity, and is half way between at 0.3 Å.", "The study in r²SCAN has these doubts. At a charge of −5 a lower form was found that couldn't be counted, so its energy and levels aren't settled. The hybrid started only from its structures, so a level beside a charge of −5 isn't settled here either.", "At each structure's end our DFT code searched for a lower electronic state, with the net spin free. The atoms were held in that search, so it can miss a state that is lower only once they have moved. For the states that count it found none more than 0.03 eV lower.", "With r²SCAN, VASP also relaxed the states that are stable or nearly so in a larger supercell, of 117 atoms whose images lie 12.8 Å apart, and corrected them likewise. That changed their energies by +0.61 eV at +3, +0.22 eV at +2, +0.12 eV at +1, +0.06 eV at 0, −0.02 eV at −1, 0.00 eV at −2, +0.21 eV at −3, +0.19 eV at −4 and +0.32 eV at −5. DD-RSH-CAM wasn't run in that cell, and its energies at those charges are given the same changes. A still larger cell might move a level by up to as much again, either way. Any other charge takes the change of the nearest one that was repeated.", "As the Fermi level rises through the gap, the defect's charge seems to go from +3 to +1, then 0, then −2, then −4, then −5. (+3/+1) lies 7.31 eV above the valence-band top and 6.03 eV below the conduction-band bottom. It takes more than one electron at once (negative U), and there the charge −1 lies 0.10 eV higher. (−2/−4) lies 10.82 eV above the valence-band top and 2.53 eV below the conduction-band bottom. It takes more than one electron at once, but there the charge −3 lies 0.03 eV higher, so near that a negative U isn't shown. (−4/−5) isn't settled, and came out 11.69 eV above the valence-band top and 1.66 eV below the conduction-band bottom.", "Counting from the valence-band top, the study from r²SCAN's energies, in HSE06's gap of 9.4 eV, has (+3/+1) at 3.81 eV; (+1/0) at 5.78 eV; (0/−1) at 6.32 eV; (−1/−2) at 6.74 eV; (−2/−3) at 7.71 eV; (−3/−4) at 7.72 eV; (−4/−5) at 8.96 eV. That puts (+3/+1) 5.64 eV, (+1/0) 3.66 eV, (0/−1) 3.13 eV, (−1/−2) 2.71 eV, (−2/−3) 1.74 eV, (−3/−4) 1.72 eV and (−4/−5) 0.48 eV below HSE06's conduction-band bottom. Not all of that study's levels are settled.", "At a charge of +3, it has 6 F at 1.55 to 1.61 Å, where Ca had 8 F at 2.35 Å (of which 2 F are now 3.23 Å away), and lies 0.6 Å off the site, and 2 F atoms have moved 1.2 Å towards the defect's site. At a charge of +1, it has 5 F at 1.58 to 2.54 Å, where Ca had 8 F at 2.35 Å (of which 3 F are now 2.56 to 3.05 Å away), and 4 F atoms have moved 0.7 to 0.9 Å off their sites. At a charge of 0, with one unpaired electron and 72% of the atoms' spin on one P, it has 2 F at 1.63 Å, where Ca had 8 F at 2.35 Å (of which 6 F are now 2.58 to 2.87 Å away), and 2 F atoms have moved 0.7 Å towards the defect's site. At a charge of −2, with one unpaired electron and 72% of the atoms' spin on one P, it has 2 F at 1.71 to 2.53 Å, where Ca had 8 F at 2.35 Å (of which 6 F are now 2.82 to 3.73 Å away), and lies 1.1 Å off the site, and one F atom has moved 1.8 Å off its site. At a charge of −4, with one unpaired electron and 76% of the atoms' spin on one P, it has 5 Ca at 2.66 to 3.21 Å and 6 F at 3.07 to 3.20 Å, where Ca had 8 F at 2.35 Å (of which 2 F are now 3.79 Å away), and lies 1.3 Å off the site, and 2 F atoms have moved 1.7 Å away from the defect's site.", "At a charge of −3 it can rearrange, but the best such structure that was found misses being stable by 0.03 eV where it comes nearest: it has 2 F at 2.13 to 2.17 Å, where Ca had 8 F at 2.35 Å (of which 6 F are now 3.21 to 3.62 Å away), and lies 1.3 Å off the site, and 2 F atoms have moved 1.3 to 1.5 Å away from the defect's site.", "The defect's own relaxation in DD-RSH-CAM gained 0.26 eV at +3, 0.32 eV at +2, 0.21 eV at +1, 0.20 eV at 0, 0.06 eV at −1, 0.13 eV at −2, 0.09 eV at −3, 0.07 eV at −4 and 0.09 eV at −5.", "Its luminescence isn't settled, since in one parabola the forces would account for under half of the relaxation within the cell (as where a bond forms or breaks, or more rarely where one k-point sets the two states' unlike orientations apart in energy). The atoms then move, by 7.2 amu^½ Å in mass-weighted distance. Any error in DD-RSH-CAM's gap passes into these energies.", "At a charge of −5 at least one starting structure didn't settle, or moved atoms too far out for this cell, and is left out. At a charge of −5 the search's last stage found a form 0.3 eV lower in PBEsol. It isn't counted, since it moved atoms too far out for this cell, may have distorted the crystal as a whole, or didn't settle in r²SCAN, so such a state isn't ruled out, and the energy and levels at that charge may be off by as much. At a charge of −5 the correction for the cell's size is 6.5 eV. It takes the charge as a point, and hasn't been tested here at so high a charge, so what rests on that state is less sure than usual.", "In our tests on seven alkali halides, DD-RSH-CAM's gap was within 0.45 eV of the measured one in five, and 0.8 and 1.3 eV too wide in the two fluorides. So this gap may be too wide, and levels may lie nearer one edge or both than is given."]}, "run_times": ["HSE06 single point, with a search for lower states, in our DFT code, 2 runs (60 atoms): 172 to 194 s each on 8 vCPUs (AMD EPYC, Intel Xeon).", "HSE06 relaxation, with a search for lower states, in our DFT code, 11 runs (60 atoms): 82 to 916 s each on 8 vCPUs (AMD EPYC, Intel Xeon).", "HSE06 band edges of the host in our DFT code (3 atoms): 7 s on 16 vCPUs (AMD EPYC).", "DD-RSH-CAM single point, with a search for lower states, in our DFT code, 2 runs (60 atoms): 179 to 270 s each on 8 vCPUs (AMD EPYC, Intel Xeon).", "DD-RSH-CAM relaxation, with a search for lower states, in our DFT code, 11 runs (60 atoms): 139 to 2,117 s each on 8 vCPUs (AMD EPYC, Intel Xeon).", "DD-RSH-CAM band edges of the host in our DFT code (3 atoms): 8 s on 16 vCPUs (AMD EPYC).", "HSE06 single point of a reference in our DFT code, 2 runs (1 to 4 atoms): 13 to 20 s each on 8 vCPUs (AMD EPYC).", "r²SCAN single point, with a search for lower states, in our DFT code, 9 runs (60 atoms): 30 to 145 s each on 8 vCPUs (AMD EPYC, Intel Xeon).", "r²SCAN single point of a reference in our DFT code, 2 runs (1 to 4 atoms): 3 to 7 s each on 8 vCPUs (AMD EPYC, Intel Xeon).", "G₀W₀ of the host in our DFT code (3 atoms): 6 s on 16 vCPUs (AMD EPYC).", "G₀W₀ of a doped supercell in our DFT code, 5 runs (60 atoms): 70 to 382 s each on 16 vCPUs (AMD EPYC, Intel Xeon)."]}